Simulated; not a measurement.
{"formula": "Dy2Sn2O7", "space_group": "Fd-3m", "property": "surface energy and band edges", "of": {"face": "(3 1 1)", "terminations": ["half a plane of O, with 2 Dy (out of Dy3Sn) at 0.28 Å, 2 O at 0.55 Å, O at 1.01 Å, half a plane of O at 1.33 Å and O at 1.45 Å beneath it as cut", "half a plane of O, with DySn (out of Dy3Sn) at 1.06 Å, half a plane of O at 1.34 Å and O at 1.80 Å beneath it as cut"]}, "method": {"name": "r²SCAN on a slab, with HSE06 for the band edges that are marked so", "program": "our DFT code", "known_error": "We haven't tested such a face's values against measurement."}, "notes": ["The cut isn't flat, but goes round some atoms.", "The cut breaks 15.7 Dy–O (2.25 to 2.49 Å) and 7.8 Sn–O (2.05 Å) bonds per nm², for the two new faces together.", "The slab's two sides differ, so its energy and stress are their means, and any pair of numbers is in the order of the terminations.", "The slab is bare and stoichiometric. A learned potential (PET-OMat) chose its cut and starting positions, from which r²SCAN relaxed it, with its middle held. A reconstruction may have been missed.", "The values leave out spin–orbit coupling.", "The remaining notes are on the crystal's structure and ground state.", "Dy is calculated as trivalent, with its 4f electrons held in the core, so their moment and levels are left out. Its PAW file is pslibrary's, regenerated with an added f projector that was set by agreement with VASP.", "The gap in r²SCAN is usually too narrow, but the 4f levels that are left out, above all Pr's and Tb's, can really lie inside a wide gap, and make the real one narrower still.", "The ground state's values with spin–orbit coupling are our DFT code's without it, plus the changes that VASP finds in r²SCAN, since our DFT code can't add it with our PAW files that hold 4f electrons in the core."], "caution": "Some of these results are doubtful; see the notes after them.", "structure": {"origin_choice": 2, "cell": {"a": 10.385}, "sites": [["Dy", "16c", 0, 0, 0], ["Sn", "16d", 0.5, 0.5, 0.5], ["O", "8a", 0.125, 0.125, 0.125], ["O", "48f", 0.4119, 0.125, 0.125]], "relaxed_in": "r²SCAN", "starting_structure": "a calculated one from the Materials Project", "slab": {"atoms": 132, "thickness_A": 18.8, "surface_cell": {"a": 7.34, "b": 12.72, "gamma": 106.8}}}, "values": {"mean_surface_energy_J_per_m2": 2.0, "ionisation_energy_eV": null, "electron_affinity_eV": null, "mean_tensile_surface_stress_averaged_over_directions_N_per_m": 0.4, "outer_atoms_move_out_from_slab_middle_A": [{"O": -0.2}, {"O": -0.46}]}, "ground_state": {"method": "r²SCAN", "program": "our DFT code", "energy_above_hull_meV_per_atom": 0, "magnetic_order_without_4f_moments": "none"}, "notes_on_the_results": {"notes": ["Once relaxed, the slab seems to have an electric field inside, which tilts its levels from one face to the other. So its levels are unreliable, and aren't given as values.", "Relaxing forms new Sn–O bonds of 2.08 Å in place of severed ones.", "It moves O atoms by up to 1.6 Å, so the values are of a face that has rearranged, and may no longer end as it was cut.", "The slab has a gap of at most 0.7 eV, because its faces have states of their own or charge passes between them. Moments or a larger reconstruction could widen the gap and lower the energy.", "The surface stress isn't converged with thickness: a thinner slab gives 0.6 N/m."]}, "run_times": {"this_property": ["The learned potential PET-OMat, first guess at the structure, which DFT may not use (22 atoms): 9 s on 4 vCPUs (Intel Xeon).", "The learned potential PET-OMat, screening and relaxations of candidate slabs, 6 runs: from 80 s (at most 128 atoms, 1 face) to 5.7 min (at most 128 atoms, 7 faces) on 16 vCPUs, summing to 17 min.", "Our DFT code, r²SCAN relaxation in a fixed cell, 2 runs (6 k-points, cell with vacuum): 60 s (66 atoms, 7 steps) and 3.0 min (110 atoms, 8 steps) on 16 vCPUs (Intel Xeon).", "Our DFT code, r²SCAN single point, 6 runs: from 11 s (22 atoms, 99 k-points) to 20 min (132 atoms, 40 k-points, cell with vacuum) on 16 vCPUs, summing to 28 min.", "Our DFT code, r²SCAN single point, 7 runs: from 8 s (22 atoms, 45 k-points) to 5.0 min (22 atoms, 896 k-points) on 4 vCPUs, summing to 15 min.", "Our DFT code, r²SCAN single point, 2 runs: 6 s (44 atoms, 440 k-points) and 32 s (176 atoms, 32 k-points, cell with vacuum) on one H100 GPU.", "Our DFT code, r²SCAN single point with band energies (110 atoms, 6 k-points, bands at 14 k-points, cell with vacuum): 7 s on one H100 GPU.", "Our DFT code, r²SCAN single point with band energies, 2 runs (cell with vacuum): 3.4 min (132 atoms, 12 k-points, bands at 17 k-points) and 14 min (176 atoms, 32 k-points, bands at 14 k-points) on 16 vCPUs (AMD EPYC).", "Our DFT code, HSE06 single point, 2 runs: 18 s (22 atoms, 3×3×3 k-mesh) and 68 min (66 atoms, 4 k-points, cell with vacuum) on 16 vCPUs.", "Our DFT code, HSE06 single point, 2 runs (6 k-points, cell with vacuum): 69 min (88 atoms) and 3.7 h (110 atoms) on 32 vCPUs (Intel Xeon).", "Our DFT code, r²SCAN single point with band energies (22 atoms, 3×3×3 k-mesh, bands at 1 k-point): 5 s on 4 vCPUs (AMD EPYC).", "Our DFT code, r²SCAN single point, 4 runs: from 23 s (22 atoms, 72 k-points) to 71 s (22 atoms, 132 k-points) on 4 vCPUs (Intel Xeon), summing to 3.4 min.", "Our DFT code, r²SCAN single point, 15 runs: from 36 s (88 atoms, 6 k-points, cell with vacuum) to 26 min (132 atoms, 40 k-points, cell with vacuum) on 16 vCPUs, summing to 94 min.", "Our DFT code, r²SCAN single point (176 atoms, 32 k-points, cell with vacuum): 24 s on one H100 GPU.", "Our DFT code, r²SCAN relaxation in a fixed cell, 5 runs (cell with vacuum): from 2.4 min (110 atoms, 3 k-points, 12 steps) to 12 min (176 atoms, 15 k-points, 8 steps) on 16 vCPUs, summing to 28 min.", "Together these used 223 vCPU-hours and 69 s of an H100.", "These runs were for 8 cuts of its faces together."]}}